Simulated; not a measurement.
{"formula": "Na2LiFeN2", "space_group": "Ibam", "property": "electric field gradients and quadrupole couplings", "method": {"name": "r²SCAN+rVV10", "program": "dft", "known_error": "In our tests on 74 crystals, none a known magnet or with a U, 83 quadrupole couplings lay typically 10% from the measured ones, but small ones can be far off, and in four salts with nearly degenerate d orbitals Fe's Mössbauer splittings were mostly 1.6 to 3 times too large."}, "notes": ["The gradients are for atoms at rest. Vzz is the tensor's principal value of largest size. A coupling is the size of eQVzz/h, for the isotope's tabulated quadrupole moment Q (Stone, IAEA, INDC(NDS)-0833, 2021).", "The gradients are those of the magnetic state, whose order, uneven filling of the orbitals or slight distortion can give a site a gradient or an asymmetry that the structure's symmetry forbids. Where it makes a site's atoms differ, the largest is given. An NQR line leaves out the hyperfine field of that order, which would split it.", "The remaining notes are on the crystal's structure and ground state.", "Without a U, r²SCAN+rVV10 may turn an insulating nitride with moments into a metal: in our tests HSE06 opened a gap of over 0.3 eV in 12 of 40 such metals.", "r²SCAN+rVV10 can give a metal moments that are too large, or that the real one lacks, and can choose the wrong order."], "caution": "Some of these results are doubtful; see the notes after them.", "structure": {"cell": {"a": 4.887, "b": 16.429, "c": 4.708}, "sites": [["Na", "8j", 0.2557, 0.3577, 0], ["Li", "4a", 0, 0, 0.25], ["Fe", "4b", 0.5, 0, 0.25], ["N", "8j", 0.2255, 0.5579, 0]], "relaxed_in": "r²SCAN+rVV10", "starting_structure": "a calculated one from the Alexandria database"}, "values": {"sites": {"Na": {"Vzz_1e21_V_per_m2": 0.41, "asymmetry": 0.4, "isotope": "23Na", "quadrupole_coupling_size_MHz": 1.03, "highest_NQR_line_MHz": 0.531}, "Li": {"Vzz_1e21_V_per_m2": 0.08, "asymmetry": 0.39, "isotope": "7Li", "quadrupole_coupling_size_MHz": 0.075, "highest_NQR_line_MHz": 0.039}, "Fe": {"Vzz_1e21_V_per_m2": -2.92, "asymmetry": 0.03}, "N": {"Vzz_1e21_V_per_m2": -2.66, "asymmetry": 0.44, "isotope": "14N", "quadrupole_coupling_size_MHz": 1.32, "highest_NQR_line_MHz": 1.13}}}, "ground_state": {"method": "r²SCAN+rVV10", "program": "dft", "energy_above_hull_meV_per_atom": 53, "magnetic_order": "antiferromagnetic"}, "notes_on_the_results": {"notes": ["At Li, Fe and N, a coarser mesh of k-points may change the gradient by up to a quarter, or by 0.04 × 10²¹ V/m² where it is small."]}, "run_times": {"this_property": ["r²SCAN+rVV10 single point with electric field gradients, 2 runs (24 atoms, spin-polarised): 67 s (270 k-points) and 1.9 min (540 k-points) on 16 vCPUs (Intel Xeon)."]}}